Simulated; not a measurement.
{"formula": "YIr6Si4", "space_group": "P-6m2", "property": "Mössbauer parameters", "of": {"nucleus": "193Ir"}, "method": {"name": "r²SCAN", "program": "dft", "known_error": "These runs use's own PAW data, which differ from the ground state's."}, "notes": ["Spin–orbit coupling is left out, which can move the gradients at and beside Ir. In our tests it moved some heavy elements' by next to nothing, and Bi's in Bi₂Se₃ by over half."], "values": {"sites": {"Ir1": {"isomer_shift_mm_per_s": -0.64, "quadrupole_splitting_mm_per_s": 2.37, "Vzz_1e21_V_per_m2": 15.3, "asymmetry": 0.09, "Vzz_axis": "at right angles to c"}, "Ir2": {"isomer_shift_mm_per_s": -0.37, "quadrupole_splitting_mm_per_s": 1.49, "Vzz_1e21_V_per_m2": 9.15, "asymmetry": 0.58, "Vzz_axis": "along c"}}, "mean_isomer_shift_mm_per_s": -0.51}, "structure": {"cell": {"a": 6.986, "c": 3.816}, "sites": [["Y", "1a", 0, 0, 0], ["Ir", "3j", 0.5329, 0.4671, 0], ["Ir", "3k", 0.1978, 0.8022, 0.5], ["Si", "1c", "1/3", "2/3", 0], ["Si", "3k", 0.8033, 0.1967, 0.5]], "relaxed_in": "r²SCAN", "starting_structure": "a calculated one from the Alexandria database"}, "ground_state": {"method": "r²SCAN", "program": "dft", "energy_above_hull_meV_per_atom": 2, "magnetic_order": "none"}, "notes_on_the_results": {"notes": ["The parameters are for atoms at rest. Velocities are for the γ ray of 73 keV. The splitting has the sign of eQVzz, for the ground level's tabulated quadrupole moment Q of +751 mb (Stone, IAEA, INDC(NDS)-0833, 2021). A site's number counts its element's sites in the structure's order.", "By Löwdin's projections in the DFT code, Ir1's d orbitals hold 8.06 electrons, and dxy + dx²−y² − (dxz + dyz)/2 − dz² is +0.06, with z along the axis of Vzz; Ir2's d orbitals hold 8.12 electrons, and dxy + dx²−y² − (dxz + dyz)/2 − dz² is −0.06, with z along the axis of Vzz. These counts move charge from anions to cations, so they compare only between sites with like neighbours, and to about 0.03 electron. A positive imbalance makes Vzz more positive, but uneven p orbitals, which aren't counted, often outweigh it.", "The isomer shift is against Ir metal, from the density at the nucleus by a straight line that is fitted to the measured shifts of 7 sites. So few sites make the known error itself unsure, and five of them are complex ions, which we calculated in salts of our own choice."]}, "run_times": {"this_property": ["r²SCAN single point with electric field gradients (11 atoms, 1,377 k-points): 28 s on 4 vCPUs (Intel Xeon).", "r²SCAN single point with electric field gradients on a coarser k-mesh as a check (11 atoms, 637 k-points): 49 s on 4 vCPUs (Intel Xeon).", "r²SCAN single point (11 atoms, 637 k-points): 28 s on 4 vCPUs (AMD EPYC).", "Together these used 7.0 vCPU-minutes."]}}